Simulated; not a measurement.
{"formula": "Ti3NbN4", "space_group": "Pm-3m", "property": "shifts of the vibrations at Γ with pressure", "method": {"name": "harmonic modes at Γ, from force constants by perturbation theory in r²SCAN, in cells with 2% less and more volume, with the shape and atoms relaxed", "program": "The DFT code, with our own scripts for the modes and their slopes", "known_error": "In our only test on a metal, Sb, the slope was nearly twice the measured one, while in 14 insulators without moments, half of 62 measured slopes, all under 10 cm⁻¹ per GPa, were met within 0.4."}, "notes": ["A Grüneisen parameter is −d ln ν/d ln V, and a slope is that times the frequency over the bulk modulus, both at zero pressure and 0 K.", "In our tests, two codes' Grüneisen parameters differed by up to 0.15 for lines above 170 cm⁻¹, and mostly by up to 0.4 for those from 90 to 150, and none under 90 was compared.", "The k-points can move a metal's low modes far: in our tests a denser mesh raised one by half in one metal, and made a large imaginary one real in another."], "caution": "Some of these results are doubtful; see the notes after them.", "structure": {"cell": {"a": 4.285}, "sites": [["Ti", "3c", 0, 0.5, 0.5], ["Nb", "1a", 0, 0, 0], ["N", "1b", 0.5, 0.5, 0.5], ["N", "3d", 0.5, 0, 0]], "relaxed_in": "r²SCAN", "starting_structure": "an ordered model of a disordered alloy, made by putting other elements into a structure from the Materials Project or the Crystallography Open Database and relaxing it with the learned potential PET-OMat"}, "values": {"highest_mode_slope_cm-1_per_GPa": 3.9, "highest_mode_gruneisen_parameter": 2.04, "least_gruneisen_parameter_of_modes_from_50_cm-1": 1.12, "modes": [{"frequency_cm-1": 195, "symmetry": "T1u", "allowed_in": "infrared", "gruneisen_parameter": 1.12, "slope_cm-1_per_GPa": 0.7, "kinetic_energy_and_motion": "Nb 59%, Ti 33%"}, {"frequency_cm-1": 233, "symmetry": "T2u", "allowed_in": "neither Raman nor infrared", "gruneisen_parameter": 1.16, "slope_cm-1_per_GPa": 0.9, "kinetic_energy_and_motion": "Ti 92%"}, {"frequency_cm-1": 264, "symmetry": "T1u", "allowed_in": "infrared", "gruneisen_parameter": 1.65, "slope_cm-1_per_GPa": 1.4, "kinetic_energy_and_motion": "Ti 96%"}, {"frequency_cm-1": 486, "symmetry": "T1u", "allowed_in": "infrared", "gruneisen_parameter": 2.19, "slope_cm-1_per_GPa": 3.5, "kinetic_energy_and_motion": "N 80%, Ti 18%; stretches Ti–N"}, {"frequency_cm-1": 509, "symmetry": "T2u", "allowed_in": "neither Raman nor infrared", "gruneisen_parameter": 1.95, "slope_cm-1_per_GPa": 3.3, "kinetic_energy_and_motion": "N 92%; stretches Ti–N"}, {"frequency_cm-1": 516, "symmetry": "T1u", "allowed_in": "infrared", "gruneisen_parameter": 1.82, "slope_cm-1_per_GPa": 3.1, "kinetic_energy_and_motion": "N 97%; stretches Ti–N"}, {"frequency_cm-1": 571, "symmetry": "T1u", "allowed_in": "infrared", "gruneisen_parameter": 2.04, "slope_cm-1_per_GPa": 3.9, "kinetic_energy_and_motion": "N 94%; stretches Nb–N"}], "bulk_modulus_GPa": 303}, "ground_state": {"method": "r²SCAN", "program": "dft", "energy_above_hull_meV_per_atom": 61, "magnetic_order": "none"}, "notes_on_the_results": {"notes": ["If it's really a metal, free electrons largely hide the infrared lines.", "A separate calculation of its harmonic spectrum, by frozen waves, found no imaginary mode at its own wavevectors."]}, "run_times": {"this_property": ["r²SCAN relaxation in a fixed cell, 3 runs (8 atoms, 1,024 k-points, 1 step): 8 s each on 4 vCPUs (AMD EPYC), summing to 24 s.", "r²SCAN DFPT Γ-point phonons with their ground state, 3 runs (8 atoms, 1,024 k-points): 1.9 to 2.9 min each on 16 vCPUs (AMD EPYC), summing to 6.7 min.", "Together these used 1.8 vCPU-hours."]}}